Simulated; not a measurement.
{"film": "Mo", "face": "Mo(110)", "precursor": "MoHCp(CO)3", "co_reactants": ["H2O2"], "abbreviations": {"CpH": "cyclopentadiene, C5H6", "Cp": "cyclopentadienyl, C5H5"}, "about": "A calculated cycle of thermal atomic layer deposition (ALD), in growth on one face of the film itself, so it says nothing of nucleation on another material. Its values are calculated, and use a measurement only where they say so. The precursor and the process may never have been tried, and volatility wasn't calculated. * marks an adsorbed species, (g) a gas and (s) a solid. Formulas show which atoms are joined, and no multiple bonds.", "caveat": "In rev-vdW-DF2's tests of this slab with Cl, CO and an adatom, a finer k-mesh than the energies' moved an energy of adsorption by up to 0.03 eV (1.5%), a wider cell (where the site was the same) by 0.02 eV (0.8%), and more held layers by 0.02 eV (0.9%), where the percentages are of those energies' mean size. ", "series": ["Thermal ALD on Mo(110) with H2O2, in which the metal's precursor changes", "Thermal ALD on Mo(110) from MoHCp(CO)3, in which the co-reactant changes", "Thermal ALD from MoHCp(CO)3 and H2O2, in which the film or its face changes"], "conditions": "MoHCp(CO)3 at 10 Pa for 2 s, then H2O2 at 100 Pa for 10 s, each followed by 5 s in vacuum.", "method": {"slab": "The slab was cut from the crystal at rev-vdW-DF2's lattice (a = 3.149 Å), and is 6.7 Å thick, with its lowest 50% of atoms held.", "dft": "Plane-wave PAW DFT in our DFT code. Each adsorbed fragment and each step was calculated alone on a slab about 11 to 14 Å wide. Learned potentials proposed poses and paths, and rev-vdW-DF2 gave the structures and the adsorbates' harmonic vibrations. r²SCAN+rVV10, optB88-vdW and RPBE are single points on those. optB88-vdW is close kin to rev-vdW-DF2, so their agreement shows little. RPBE has no dispersion, and can leave a molecule unbound on those structures, which acts as a false barrier to its landing, so its kinetics means little for bulky precursors.", "network": "The steps were listed by rule: the loss of each ligand, the scissions of small fragments, chosen transfers of H and of ligands, and the ways to volatile products. A step outside that list may be faster. A metal complex or silane that any of our cycles doses is taken only in the pose in which it lands, even where a step makes it on the face. Some have a form that is lower by 0.2 to about 2 eV, so such a step can be far too slow. A larger ligand breaks down only by the one or two routes that a rough search with the learned potential PET-MAD found easiest, and takes H in one order. That choice matters: for one Ru precursor, adding other cycles' carbon fragments cut the growth 7 to 600 times, and the precursor's own deposition thousands of times.", "rates": "Harmonic transition-state theory, on the adsorbates' own modes less a saddle's lowest, with those under 50 cm⁻¹ raised to that, and ideal gases with their full entropy. There's no tunnelling, and equivalent paths count once. Diffusion and a molecule's landing in its adsorbed state are assumed to have no barrier. An atom joins or leaves a solid, with no barrier, as a bare adatom. On a flat face a lone one usually lies well above the solid, so the last ligand may leave more easily at a real step or island. A metal atom can also do so with one of the face's O, as at a kink, and in a further run with one halogen. Either can give etching, which may or may not be real. Where DFT's layers of a compound film's own elements, or of Al or Zn, gather into islands, atoms also pass straight between those and the solids, which can speed etching as well as growth, though a step's values are a lone adatom's. Other atoms first have to leave theirs.", "simulation": "Our own mean-field rate equations, with 15 sites a nm² and nothing fitted to measurements, ran from the clean face for up to 100 cycles. Residues can go on building up for thousands, so even a growth that isn't marked as still changing may later fall, or stop. By-products never return, one with a metal, Si or B but no C or H leaves no faster than its vapour pressure in that functional allows (where it isn't also a reactant, and the calculated solids and 100 Pa of O2 can make it up; RPBE's is often many powers of ten above the others', and can give false etching), and the face keeps its structure. In a cycle, residues stay on top and block the face, and a solid that their chemical potentials favour is only noted. The precursor was also run by itself, on the steps that all its cycles on this face share, and once more with its metal's carbides, nitrides, oxides and phosphides free to grow and one atomic layer of the film within reach. Any carbon of its own can also become graphite, with no barrier, in a third such run, and in no other. In those three its own O, and its N except on a nitride, are crowded as its other fragments are. No other solid has a surface of its own, so the model can miss the growth of an oxide that ends a real window. The cycles ended sooner only where they repeated exactly, or were very slow to integrate. Any others are marked as still changing if their deposit varied by over 5% plus 0.005 atoms a nm² in the last 30, unless they swing. A swing's mean can depend on the time steps. Bare foreign adatoms that are under 1e-20 a site name no solid, unless the face also holds islands of them, or bare carbon chains.", "crowding": "A fragment's binding weakens as in DFT's layers of it, or of one with the same two or more atoms other than H, and steeply beyond the densest, which a small cell can make too sharp for a large ligand. Any other, and NH3, is raised by the layer's spreading pressure times its van der Waals footprint, and if it's volatile by at most its binding. Any attraction in DFT's layers is left out, unless single atoms gather into islands. A gas with a calculated vapour pressure counts as volatile above 1e-4 Pa, a sharp switch that can itself start or stop the growth. Only this cycle's own layers lend their curves, so another cycle on this face may crowd the same fragment differently. A molecule that may lie on top of the layer takes almost no room, so one that evaporates slowly can pile up past a layer. A metal complex's saddle is raised as its reactants are, and any other by the mean of its two sides. There are no hydrogen bonds between unlike species, so NH3 and H2O are hindered too much. In 5678 of our rev-vdW-DF2 calculations of a fragment or a saddle in a layer of another, made after this rule was chosen, the mean rise was 0.52 eV, and 0.80 eV by this rule, whose mean error was 0.50 eV (77% of the rises' mean size). 40% of those layers were of O, CO, Cl or F, and 75% on pure metals. A full layer can jam, since a step's products need their whole size in it, which can give a false lack of growth. Growth can be very sensitive to those sizes: making one residue 7% smaller cut one cycle's a hundredfold, and giving fragments that differ only in H their own sizes, in place of one, moved some onsets by over 200 K, in several functionals alike. The model also assumes that H crowds only H, that bare metal atoms crowd only each other, that a co-reactant's own O, N, halogen, Si, B, Al or Zn species crowd only each other (but for O beside a halide or oxide precursor), and that all the rest crowd each other. In DFT's layers those groups do crowd each other. The assumption stands in for a real layer's defects and for reactions on top of it, so the groups' amounts can add up to more than a real face holds. One further run has a single group. Where a layer was calculated in two cells, and its lone fragment binds more strongly in the wider one than in the narrower, that gain is left out, as is any smaller repulsion."}, "checks_against_measurements": ["This model missed our pass mark against published processes (70% of each outcome right, and temperatures within 50 K, better than guessing their median and 75% in order). So did an earlier version, whose cases guided its changes. It ran at its own doses, on flat faces, and is fitted to no case, but wasn't built blind to any. Growth counted, self-limited or not, at any temperature that the paper tried, unless one foreign solid stayed favoured. The figures are rev-vdW-DF2's. Its new cases are too few for a pass. Of 6 processes that grew the metal, it grew it in 3, but all of those are just old cases with one more dose. In 6 that grew an oxide or a nitride, it grew no metal, but nothing else either. For 7 precursors, its temperatures of decomposition were a mean 219 K from the published ones (42% of the absolute temperature; +162 K with its sign), or 120 K (23%; +40 K) if their carbon can become graphite, against 85 K for guessing their median. Many of the published ones are only upper bounds, and one is disputed. On the old cases, which are no test of the changes, it grew the metal in 19 of the 24 that did (RPBE in 4, and rev-vdW-DF2 in 2 if every adsorbate crowds every other), and wrongly in 3 of the 11 that didn't. It was off by 78 K (16%; +58 K) in 18 lowest reported temperatures of growth, against 47 K for guessing, and by 267 K (50%; +255 K) in 8 of decomposition, or 126 K (24%; +37 K) with graphite, against 86 K. Temperatures outside 50 to 650 °C count as those ends, and without graphite 9 of the 15 precursors didn't decompose below 650 °C. Most of the processes that grew the metal burn the ligands of Ru, Rh or Ir, and none confirms the model's growth from a chloride, or of a silicide or an aluminide.", "Against the tabulated enthalpies of 26 whole reactions of 12 precursors (halides, carbonyls and RuO₄), for each molecule of precursor, the mean absolute error was 1.57 eV (47% of the mean size) in rev-vdW-DF2, 1.59 (47%) in r²SCAN+rVV10, 1.94 (57%) in optB88-vdW and 1.76 (52%) in RPBE. Every one was too far uphill in every method, so the methods' spread doesn't show this error. VASP repeated three of them in all but RPBE, and was a further 0.05 to 0.36 eV uphill (2% to 13% of the error). In rev-vdW-DF2, 93 differences between them of over 0.3 eV (5.1 on average) were 15% off, and 95% had the right sign. So rev-vdW-DF2 missed our pass mark (0.5 eV and 15%). For 3 that burn two precursors' ligands, the mean absolute error was 5.53 eV (8.9% of the mean size) in rev-vdW-DF2, 4.46 (7.1%) in r²SCAN+rVV10, 5.67 (9.1%) in optB88-vdW and 4.88 (7.8%) in RPBE. So rev-vdW-DF2 missed our pass mark (the same).", "Against 15 barriers of small molecules on Ru, Rh, Ir and NiAl, derived from measurements (three are those of functionals that match molecular beams, one of them RPBE), the mean absolute error was 0.41 eV (46% of the mean size) in rev-vdW-DF2, 0.50 (55%) in r²SCAN+rVV10, 0.35 (39%) in optB88-vdW and 0.16 (18%) in RPBE. On average rev-vdW-DF2 put the 7 from the gas 0.56 eV (77%) too low, the 5 splittings on the surface 0.29 eV (31%) too low and the 3 recombinations 0.28 eV (22%) too high. In rev-vdW-DF2, 29 differences between them of over 0.2 eV (0.87 on average) were 58% off, and 86% had the right sign. So rev-vdW-DF2 missed our pass mark (0.2 eV and 25%, with differences under 50% off and 85% right in sign). RPBE met it. Trends between faces are barely tested. No measured case had a halogen, a precursor or a large ligand, or was on Mo or a silicide.", "Against 9 binding energies of H, O and small molecules on Ru, Rh and Ir, derived from measurements, the mean absolute error was 0.33 eV (29% of the mean size) in rev-vdW-DF2, 0.49 (43%) in r²SCAN+rVV10, 0.33 (29%) in optB88-vdW and 0.29 (25%) in RPBE. In rev-vdW-DF2, all of them were too strong. RPBE's error is mostly that of NH₃ and two alkanes, which it binds too weakly or not at all. In rev-vdW-DF2, 7 differences between them of over 0.2 eV (0.61 on average) were 25% off, and 100% had the right sign. So rev-vdW-DF2 missed our pass mark (0.2 eV and 25%, with differences under 50% off and 85% right in sign). Trends between faces are barely tested. No measured case had a halogen, a precursor or a large ligand, or was on Mo or a compound."], "this_network": {"fragments": 93, "steps": {"with a saddle": 155, "with no saddle on their lowest proposed path": 1, "with an estimated top": 10, "dropped, since a fragment of theirs falls apart by itself": 4}, "layers": 12}, "how_steps_are_given": "Each functional's list is the reaction energy and the barrier (electronic, in eV), and log10 of the rate constant per second at 200, 300 and 400 °C. All are for the bare face, and count from reactants that lie apart, so crowding changes them. A rate is the constant times each reactant's coverage, and a landing's is for one site at its dose's pressure. The bonds and the prefactor are rev-vdW-DF2's, and the prefactor goes with the electronic barrier at 300 °C. The lists of fastest steps rank only scissions, chosen transfers and desorption, and not additions or most other reverse steps, which may be faster.", "cycle": {"simulation": "rev-vdW-DF2's at 400 °C", "outcome": "self-limited growth", "its last cycle's balance for each Mo atom, to two figures, without traces but with side reactions, which an endless supply of gas can make huge": "MoHCp(CO)3(g) + 110 H2O2(g) → Mo(s) + 0.21 CpH(g) + 4.1 CO2(g) + 2.9 CO(g) + 91 H2(g) + 95 O2(g) + 20 H2O(g)", "route": "One closed route along that cycle's net flows, for one unit of Mo. Others run beside it, so its net reaction needn't be the balance.", "net": {"reaction": "MoHCp(CO)3(g) + 5 H2O2(g) → Mo(s) + 5 CO2(g) + 3 CO(g) + 8 H2(g)", "electronic energy, and free energy at 200, 300 and 400 °C with each gas at 1 bar, in eV": {"rev-vdW-DF2": [-10.41, -17.85, -19.08, -20.31], "r²SCAN+rVV10": [-10.22, -17.66, -18.89, -20.12], "optB88-vdW": [-10.78, -18.22, -19.44, -20.67], "RPBE": [-11.4, -18.84, -20.06, -21.29]}, "agreement": "The functionals agree on the sign at 300 °C, where they differ by up to 1.17 eV, or 6% of its mean size.", "by_other_methods": {"about": "Enthalpy at 298 K, partly from measurement. The gases and the solid's free atoms are in each method, in Gaussians, with rev-vdW-DF2's vibrations. The atoms condense by their elements' measured enthalpies of sublimation (CRC Handbook, 2000), and a compound forms from its elements in rev-vdW-DF2. It has no spin–orbit coupling, whose lowering of a heavy atom would put deposition further downhill. No rate or simulation uses it. Against the tabulated enthalpies of 12 reductions of gaseous halides and oxides by H₂, the mean absolute error was 0.46 eV (20% of the mean size) in ωB97M-V, 0.55 (23%) in ωB97M(2) and 0.35 (15%) in CCSD(T). So ωB97M-V missed our pass mark (0.5 eV and 15%). On the 26 reactions by which the slabs' methods were checked, the mean absolute error was 0.72 eV (21% of the mean size) in ωB97M-V, 0.85 (25%) in ωB97M(2) and 0.32 (9.4%) in CCSD(T). On the 3 that burn ligands, the mean absolute error was 1.68 eV (2.7% of the mean size) in ωB97M-V, 1.68 (2.7%) in ωB97M(2) and 0.32 (2.1%) in CCSD(T) (on the 1 that gave a value). No scored case had Rh or Ir.", "enthalpy_at_25_°C_eV": {"CCSD(T)": -13.28, "ωB97M-V": -13.31, "ωB97M(2)": -13.1}}}, "doses": [{"dose": "MoHCp(CO)3", "sum": "MoHCp(CO)3(g) → Mo(s) + 3 CO(g) + 3 H2(g) + 5/2 C2*", "steps": [{"step": "MoHCp(CO)3(g) → MoHCp(CO)3*", "rev-vdW-DF2": [-5.47, 0.0, 3.7, 3.7, 3.6], "r²SCAN+rVV10": [-5.98, 0.0, 3.7, 3.7, 3.6], "optB88-vdW": [-5.23, 0.0, 3.7, 3.7, 3.6], "RPBE": [-2.89, 0.0, 3.7, 3.7, 3.6]}, {"step": "MoHCp(CO)3* → MoCp(CO)3* + H*, with no saddle by assumption", "note": "Many starts of MoHCp(CO)3* fell apart as they relaxed on the learned potential PET-MAD, so the simulation lets it split and rejoin with no saddle, beside any path that has one. DFT didn't test that.", "reaction_energy_eV": {"rev-vdW-DF2": -1.09, "r²SCAN+rVV10": -1.2, "optB88-vdW": -1.07, "RPBE": -1.14}}, {"step": "MoCp(CO)3* → MoCp(CO)2* + CO*", "rev-vdW-DF2": [0.14, 0.48, 8.3, 9.2, 9.8], "r²SCAN+rVV10": [0.05, 0.49, 8.3, 9.2, 9.8], "optB88-vdW": [0.1, 0.46, 8.5, 9.4, 10.0], "RPBE": [0.01, 0.44, 8.8, 9.6, 10.2], "bonds_at_the_saddle": "Mo–C 2.69 Å", "log10_prefactor": 13.4}, {"step": "CO* → CO(g)", "times": "3", "rev-vdW-DF2": [1.97, 1.97, -4.7, -1.1, 1.4], "r²SCAN+rVV10": [2.17, 2.17, -6.7, -2.8, -0.1], "optB88-vdW": [1.91, 1.91, -4.0, -0.5, 1.8], "RPBE": [1.45, 1.45, 0.9, 3.5, 5.3], "log10_prefactor": 16.2}, {"step": "MoCp(CO)2* + H* → MoHCp(CO)2*", "rev-vdW-DF2": [0.35, 0.41, 8.5, 9.3, 9.9], "r²SCAN+rVV10": [0.42, 0.51, 7.5, 8.4, 9.1], "optB88-vdW": [0.37, 0.43, 8.3, 9.2, 9.7], "RPBE": [0.36, 0.36, 8.5, 9.3, 9.9], "bonds_at_the_saddle": "Mo–H 2.29 Å", "log10_prefactor": 12.9}, {"step": "MoHCp(CO)2* → MoHCp(CO)* + CO*", "rev-vdW-DF2": [0.32, 0.45, 8.3, 9.2, 9.7], "r²SCAN+rVV10": [0.26, 0.45, 8.3, 9.2, 9.8], "optB88-vdW": [0.24, 0.41, 8.7, 9.5, 10.0], "RPBE": [0.06, 0.41, 8.8, 9.5, 10.1], "bonds_at_the_saddle": "Mo–C 2.60 Å", "log10_prefactor": 13.1}, {"step": "MoHCp(CO)* → MoH(Cp)* + CO*", "note": "Its top isn't a converged saddle, but is held where a learned potential's was. In DFT further bonds parted beyond its top.", "rev-vdW-DF2": [0.61, 0.95, 3.4, 5.2, 6.4], "r²SCAN+rVV10": [0.66, 0.96, 3.2, 5.0, 6.3], "optB88-vdW": [0.7, 0.91, 3.9, 5.6, 6.7], "RPBE": [1.02, 1.02, 3.6, 5.4, 6.6], "log10_prefactor": 13.5}, {"step": "MoH(Cp)* → Mo(Cp)* + H*", "rev-vdW-DF2": [0.06, 0.33, 9.8, 10.4, 10.8], "r²SCAN+rVV10": [0.04, 0.34, 9.7, 10.3, 10.7], "optB88-vdW": [0.07, 0.36, 9.4, 10.1, 10.5], "RPBE": [0.06, 0.35, 9.6, 10.2, 10.6], "bonds_at_the_saddle": "Mo–H 2.90 Å", "log10_prefactor": 13.3}, {"step": "Mo(Cp)* → Mo* + (Cp)*", "rev-vdW-DF2": [-0.03, 0.15, 11.0, 11.3, 11.5], "r²SCAN+rVV10": [-0.05, 0.18, 10.7, 11.1, 11.3], "optB88-vdW": [-0.07, 0.11, 11.4, 11.7, 11.9], "RPBE": [-0.12, 0.11, 11.4, 11.6, 11.8], "bonds_at_the_saddle": "Mo–C 3.27 Å", "log10_prefactor": 12.6}, {"step": "(Cp)* → CHCHCHCHCH*", "rev-vdW-DF2": [-0.53, 0.63, 6.7, 7.8, 8.6], "r²SCAN+rVV10": [-0.61, 0.65, 6.6, 7.7, 8.5], "optB88-vdW": [-0.52, 0.66, 6.4, 7.6, 8.4], "RPBE": [-0.46, 0.69, 6.2, 7.4, 8.2], "bonds_at_the_saddle": "C–C 2.00 Å", "log10_prefactor": 13.4}, {"step": "CHCHCHCHCH* → CHCHCCHCH* + H*", "rev-vdW-DF2": [-0.44, 0.43, 10.5, 11.0, 11.4], "r²SCAN+rVV10": [-0.53, 0.4, 10.7, 11.2, 11.6], "optB88-vdW": [-0.42, 0.48, 9.9, 10.5, 11.0], "RPBE": [-0.38, 0.49, 9.8, 10.5, 10.9], "bonds_at_the_saddle": "C–H 1.54 Å", "log10_prefactor": 14.8}, {"step": "CHCHCCHCH* → CHCHC* + C2H2*", "rev-vdW-DF2": [-0.74, 0.59, 7.0, 8.1, 8.9], "r²SCAN+rVV10": [-0.89, 0.61, 6.8, 7.9, 8.7], "optB88-vdW": [-0.68, 0.65, 6.4, 7.6, 8.4], "RPBE": [-0.75, 0.61, 6.9, 8.0, 8.8], "bonds_at_the_saddle": "C–C 1.98 Å", "log10_prefactor": 13.3}, {"step": "CHCHC* → CHC* + CH*", "rev-vdW-DF2": [-0.91, 0.38, 9.2, 9.9, 10.3], "r²SCAN+rVV10": [-1.03, 0.37, 9.4, 10.0, 10.4], "optB88-vdW": [-0.91, 0.4, 9.0, 9.7, 10.2], "RPBE": [-0.94, 0.39, 9.2, 9.8, 10.3], "bonds_at_the_saddle": "C–C 1.86 Å", "log10_prefactor": 13.2}, {"step": "C2H2* → CHC* + H*", "rev-vdW-DF2": [-0.03, 1.07, 3.5, 5.3, 6.5], "r²SCAN+rVV10": [-0.08, 1.12, 3.0, 4.8, 6.1], "optB88-vdW": [-0.01, 1.1, 3.2, 5.0, 6.3], "RPBE": [0.01, 1.12, 3.0, 4.9, 6.2], "bonds_at_the_saddle": "C–H 1.69 Å", "log10_prefactor": 14.7}, {"step": "CHC* → C2* + H*", "times": "2", "rev-vdW-DF2": [-0.15, 1.0, 3.8, 5.5, 6.6], "r²SCAN+rVV10": [-0.21, 1.02, 3.6, 5.3, 6.5], "optB88-vdW": [-0.14, 1.05, 3.3, 5.1, 6.3], "RPBE": [-0.1, 1.05, 3.3, 5.0, 6.3], "bonds_at_the_saddle": "C–H 1.39 Å", "log10_prefactor": 14.3}, {"step": "CH* → C* + H*", "rev-vdW-DF2": [-0.01, 1.11, 2.3, 4.2, 5.5], "r²SCAN+rVV10": [-0.03, 1.18, 1.5, 3.5, 4.9], "optB88-vdW": [0.04, 1.17, 1.6, 3.6, 5.0], "RPBE": [0.16, 1.24, 0.9, 3.0, 4.5], "bonds_at_the_saddle": "C–H 1.53 Å", "log10_prefactor": 13.9}, {"step": "2 C* → C2*", "times": "1/2", "rev-vdW-DF2": [-0.13, 1.65, -4.3, -1.3, 0.9], "r²SCAN+rVV10": [-0.1, 1.72, -5.0, -1.9, 0.4], "optB88-vdW": [-0.21, 1.57, -3.5, -0.6, 1.4], "RPBE": [-0.35, 1.39, -1.5, 1.1, 2.8], "bonds_at_the_saddle": "C–C 2.06 Å", "log10_prefactor": 13.2}, {"step": "2 H* → H2*, with no saddle by assumption", "times": "3", "note": "Many starts of H2* fell apart as they relaxed on the learned potential PET-MAD, so the simulation lets it split and rejoin with no saddle, beside any path that has one. DFT didn't test that.", "reaction_energy_eV": {"rev-vdW-DF2": 1.01, "r²SCAN+rVV10": 1.13, "optB88-vdW": 0.99, "RPBE": 0.95}}, {"step": "H2* → H2(g)", "times": "3", "rev-vdW-DF2": [0.4, 0.4, 10.5, 11.1, 11.6], "r²SCAN+rVV10": [0.49, 0.49, 9.5, 10.3, 10.9], "optB88-vdW": [0.35, 0.35, 11.0, 11.6, 11.9], "RPBE": [0.21, 0.21, 12.6, 12.8, 13.0], "log10_prefactor": 14.7}, {"step": "Mo* → Mo(s)", "reaction_energy_eV": {"rev-vdW-DF2": -1.12, "r²SCAN+rVV10": -1.18, "optB88-vdW": -1.03, "RPBE": -0.99}}]}, {"dose": "H2O2", "sum": "5 H2O2(g) + 5/2 C2* → 5 CO2(g) + 5 H2(g)", "steps": [{"step": "H2O2(g) → 2 OH*", "times": "5", "note": "No minimum was found for H2O2*, whose pieces stand for it.", "rev-vdW-DF2": [-6.26, 0.0, 5.1, 5.1, 5.1], "r²SCAN+rVV10": [-6.75, 0.0, 5.1, 5.1, 5.1], "optB88-vdW": [-6.33, 0.0, 5.1, 5.1, 5.1], "RPBE": [-5.25, 0.0, 5.1, 5.1, 5.1]}, {"step": "OH* → H* + O*", "times": "10", "rev-vdW-DF2": [-1.12, 0.65, 8.0, 8.9, 9.6], "r²SCAN+rVV10": [-1.17, 0.69, 7.6, 8.6, 9.3], "optB88-vdW": [-1.12, 0.7, 7.4, 8.5, 9.2], "RPBE": [-1.11, 0.64, 8.1, 9.0, 9.7], "bonds_at_the_saddle": "O–H 1.16 Å", "log10_prefactor": 14.6}, {"step": "C2* + O* → CCO*", "times": "5/2", "rev-vdW-DF2": [2.17, 2.7, -15.2, -10.2, -6.7], "r²SCAN+rVV10": [2.36, 2.87, -17.0, -11.7, -8.0], "optB88-vdW": [2.22, 2.74, -15.7, -10.6, -7.0], "RPBE": [1.98, 2.7, -15.2, -10.2, -6.7], "bonds_at_the_saddle": "C–O 1.58 Å", "log10_prefactor": 13.5}, {"step": "CCO* → CO* + C*", "times": "5/2", "rev-vdW-DF2": [-0.3, 0.84, 4.9, 6.4, 7.5], "r²SCAN+rVV10": [-0.37, 0.89, 4.4, 6.1, 7.2], "optB88-vdW": [-0.3, 0.79, 5.4, 6.9, 7.9], "RPBE": [-0.23, 0.64, 7.0, 8.2, 9.1], "bonds_at_the_saddle": "C–C 1.78 Å", "log10_prefactor": 13.9}, {"step": "C* + O* → CO*", "times": "5/2", "rev-vdW-DF2": [1.73, 2.56, -13.8, -9.0, -5.7], "r²SCAN+rVV10": [1.88, 2.79, -16.1, -11.0, -7.4], "optB88-vdW": [1.71, 2.54, -13.5, -8.8, -5.5], "RPBE": [1.4, 2.42, -12.3, -7.8, -4.7], "bonds_at_the_saddle": "C–O 1.88 Å", "log10_prefactor": 13.5}, {"step": "CO* + O* → CO2*", "times": "5", "rev-vdW-DF2": [1.47, 1.74, -5.9, -2.7, -0.4], "r²SCAN+rVV10": [1.56, 1.86, -7.2, -3.8, -1.3], "optB88-vdW": [1.51, 1.76, -6.1, -2.8, -0.5], "RPBE": [1.58, 1.77, -6.2, -2.9, -0.6], "bonds_at_the_saddle": "C–O 1.66 Å", "log10_prefactor": 12.6}, {"step": "CO2* → CO2(g)", "times": "5", "rev-vdW-DF2": [1.55, 1.55, 0.1, 3.0, 5.0], "r²SCAN+rVV10": [1.77, 1.77, -2.2, 1.0, 3.3], "optB88-vdW": [1.54, 1.54, 0.2, 3.1, 5.1], "RPBE": [0.58, 0.58, 10.5, 11.6, 12.3], "log10_prefactor": 16.7}, {"step": "2 H* → H2*, with no saddle by assumption", "times": "5", "values": "as above"}, {"step": "H2* → H2(g)", "times": "5", "values": "as above"}]}]}, "competing_reactions": {"fastest_steps_of_each_reactant_and_ligand": {"MoHCp(CO)3*": [{"step": "MoHCp(CO)3* → MoCp(CO)3* + H*", "rev-vdW-DF2": [-1.09, 0.01, 13.0, 13.1, 13.1], "r²SCAN+rVV10": [-1.2, 0.01, 13.0, 13.1, 13.1], "optB88-vdW": [-1.07, 0.01, 13.0, 13.1, 13.1], "RPBE": [-1.14, 0.01, 13.0, 13.1, 13.1], "bonds_at_the_saddle": "Mo–H 2.08 Å", "log10_prefactor": 13.1}, {"step": "MoHCp(CO)3* → MoHCp(CO)2* + CO*", "rev-vdW-DF2": [-0.61, 0.03, 12.3, 12.3, 12.4], "r²SCAN+rVV10": [-0.73, 0.01, 12.5, 12.5, 12.5], "optB88-vdW": [-0.61, 0.02, 12.4, 12.5, 12.5], "RPBE": [-0.77, 0.01, 12.5, 12.5, 12.5], "bonds_at_the_saddle": "Mo–C 2.45 Å", "log10_prefactor": 12.6}, {"step": "MoHCp(CO)3* → MoH(cyclo[CCHCHCHCH])(CO)3* + H*", "rev-vdW-DF2": [-0.04, 1.72, -2.4, 0.5, 2.5], "r²SCAN+rVV10": [-0.1, 1.82, -3.5, -0.4, 1.8], "optB88-vdW": [0.06, 1.82, -3.4, -0.3, 1.8], "RPBE": [0.2, 2.03, -5.7, -2.2, 0.2], "bonds_at_the_saddle": "C–H 1.54 Å", "log10_prefactor": 15.6}, {"step": "MoHCp(CO)3* → MoHCp(CO)3(g)", "rev-vdW-DF2": [5.47, 5.47, -38.0, -27.7, -20.6], "r²SCAN+rVV10": [5.98, 5.98, -43.4, -32.2, -24.4], "optB88-vdW": [5.23, 5.23, -35.4, -25.6, -18.8], "RPBE": [2.89, 2.89, -10.5, -5.0, -1.2], "log10_prefactor": 20.4}], "(Cp)*": [{"step": "(Cp)* → CHCHCHCHCH*", "values": "as above"}, {"step": "(Cp)* → cyclo[CCHCHCHCH]* + H*", "rev-vdW-DF2": [-0.31, 0.75, 6.2, 7.3, 8.2], "r²SCAN+rVV10": [-0.41, 0.75, 6.2, 7.4, 8.2], "optB88-vdW": [-0.29, 0.8, 5.7, 6.9, 7.8], "RPBE": [-0.27, 0.78, 5.9, 7.1, 8.0], "bonds_at_the_saddle": "C–H 1.51 Å", "log10_prefactor": 14.0}, {"step": "(Cp)* + O* → cyclo[CCHCHCHCH]* + OH*", "rev-vdW-DF2": [0.81, 1.51, -2.2, 0.4, 2.3], "r²SCAN+rVV10": [0.76, 1.51, -2.2, 0.4, 2.3], "optB88-vdW": [0.82, 1.55, -2.6, 0.1, 2.0], "RPBE": [0.83, 1.5, -2.1, 0.5, 2.4], "bonds_at_the_saddle": "C–H 1.58 Å, H–O 1.16 Å", "log10_prefactor": 13.7}], "CO*": [{"step": "CO* → C* + O*", "rev-vdW-DF2": [-1.73, 0.83, 3.9, 5.4, 6.4], "r²SCAN+rVV10": [-1.88, 0.9, 3.1, 4.7, 5.8], "optB88-vdW": [-1.71, 0.82, 4.0, 5.4, 6.4], "RPBE": [-1.4, 1.03, 1.8, 3.6, 4.9], "bonds_at_the_saddle": "C–O 1.88 Å", "log10_prefactor": 12.7}, {"step": "CO* → CO(g)", "values": "as above"}]}, "the_precursor_alone": {"about": "One dose and purge of the precursor on the clean face at 400 °C, in rev-vdW-DF2's simulation.", "gases_given_off_less_taken_up_per_nm2": {"CO(g)": 8.3, "H2(g)": 7.2, "MoHCp(CO)3(g)": -3.1, "CpH(g)": 0.72, "C2H2(g)": 0.03}, "left_on_each_nm2": {"C2*": 6.2, "O*": 1.1, "C*": 0.82}, "one_of_its_routes": "MoHCp(CO)3(g) → Mo(s) + CpH(g) + 3 CO(g)", "steps": [{"step": "MoHCp(CO)3(g) → MoHCp(CO)3*", "values": "as above"}, {"step": "MoHCp(CO)3* → MoCp(CO)3* + H*, with no saddle by assumption", "values": "as above"}, {"step": "MoCp(CO)3* → MoCp(CO)2* + CO*", "values": "as above"}, {"step": "MoCp(CO)2* + H* → MoHCp(CO)2*", "values": "as above"}, {"step": "MoHCp(CO)2* → MoHCp(CO)* + CO*", "values": "as above"}, {"step": "MoHCp(CO)* → MoH(Cp)* + CO*", "values": "as above"}, {"step": "MoH(Cp)* → Mo(Cp)* + H*", "values": "as above"}, {"step": "Mo(Cp)* → Mo* + (Cp)*", "values": "as above"}, {"step": "(Cp)* + H* → CpH*", "rev-vdW-DF2": [0.68, 0.93, 3.5, 5.2, 6.4], "r²SCAN+rVV10": [0.73, 0.98, 2.9, 4.7, 6.0], "optB88-vdW": [0.66, 0.98, 3.0, 4.7, 6.0], "RPBE": [0.63, 0.95, 3.3, 5.0, 6.2], "bonds_at_the_saddle": "C–H 1.48 Å", "log10_prefactor": 13.3}, {"step": "CpH* → CpH(g)", "rev-vdW-DF2": [2.52, 2.52, -8.9, -4.2, -0.9], "r²SCAN+rVV10": [2.81, 2.81, -12.0, -6.7, -3.1], "optB88-vdW": [2.36, 2.36, -7.2, -2.8, 0.3], "RPBE": [1.12, 1.12, 6.1, 8.1, 9.6], "log10_prefactor": 18.0}, {"step": "CO* → CO(g)", "times": "3", "values": "as above"}, {"step": "Mo* → Mo(s)", "values": "as above"}]}, "by_thermodynamics": {"about": "Each reactant's most favourable overall reaction by itself or with the film, whatever its rate, among the calculated solids and this network's gases, by rev-vdW-DF2's free energy at 300 °C.", "MoHCp(CO)3": {"reaction": "33/2 Mo(s) + MoHCp(CO)3(g) → 8 Mo2C(s) + 3/2 MoO2(s) + 3 H2(g)", "electronic energy, and free energy at 200, 300 and 400 °C with each gas at 1 bar, in eV": {"rev-vdW-DF2": [-9.75, -10.88, -10.96, -11.05], "r²SCAN+rVV10": [-9.44, -10.58, -10.65, -10.75], "optB88-vdW": [-9.63, -10.77, -10.84, -10.93], "RPBE": [-5.79, -6.93, -7.0, -7.09]}, "agreement": "The functionals agree on the sign at 300 °C, where they differ by up to 3.96 eV, or 40% of its mean size."}, "H2O2": {"reaction": "Mo(s) + H2O2(g) → MoO2(s) + H2(g)", "electronic energy, and free energy at 200, 300 and 400 °C with each gas at 1 bar, in eV": {"rev-vdW-DF2": [-4.86, -4.71, -4.64, -4.57], "r²SCAN+rVV10": [-5.14, -4.99, -4.92, -4.85], "optB88-vdW": [-5.19, -5.03, -4.96, -4.9], "RPBE": [-3.96, -3.8, -3.73, -3.66]}, "agreement": "The functionals agree on the sign at 300 °C, where they differ by up to 1.23 eV, or 27% of its mean size."}}, "decomposition_in_the_gas": {"method": "Single points in Gaussian bases in our DFT code, on PBE0-D3(BJ) structures, for the single steps that a search with the learned potential OrbMol-v2 found likeliest. Saddles have transition-state theory's rates, and bonds that break without one a ceiling, from rejoining at every collision. The rates are for 10 Pa of the vapour in 100 Pa of N2, and are forward ones alone, so less is lost where the products rejoin. Surfaces, chains and routes of several steps aren't counted, and can be far faster. Against 5 measured rates of silanes' and aluminium alkyls' eliminations at high pressure, the rates were off by a mean factor of 18.1 in ωB97M-V, 19.8 in PBE0-D3(BJ) and 86.0 in r²SCAN-D4. As free-energy barriers, in ωB97M-V, 8 differences between them of over 0.2 eV (0.68 on average) were 29% off, and 100% had the right sign. So ωB97M-V missed our pass mark (tenfold, with differences under 50% off and 85% right in sign). No transition metal's rate was checked, nor the slowing at low pressure. These rates aren't in the simulation.", "MoHCp(CO)3": {"fastest_at_400_°C": "MoHCp(CO)3 → MoHCp(CO)2 + CO", "log10 of a ceiling on the calculated channels' forward rate per second at 200, 300 and 400 °C": {"ωB97M-V": [-4.3, -0.5, 2.2], "PBE0-D3(BJ)": [-7.6, -3.2, -0.1], "r²SCAN-D4": [-8.1, -3.6, -0.4], "ωB97M(2)": [-6.0, -1.8, 1.1], "CCSD(T)": [-5.2, -1.2, 1.6]}}, "H2O2": {"fastest_at_400_°C": "H2O2 → 2 OH", "doubts": ["The total lacks H2O2 → H2 + O2, which has no rate but may be faster."], "log10 of a ceiling on the calculated channels' forward rate per second at 200, 300 and 400 °C": {"ωB97M-V": [-11.9, -8.1, -5.5], "PBE0-D3(BJ)": [-11.1, -7.5, -4.9], "r²SCAN-D4": [-10.5, -7.0, -4.5], "ωB97M(2)": [-12.1, -8.3, -5.6], "CCSD(T)": [-11.5, -7.8, -5.2]}}}}, "simulated_growth": {"about": "Simulated every 25 °C. Growth is the metal's atoms a nm² in the last cycle, and counts from 0.15. It's unlimited, as in chemical vapour deposition, if it's over 30 or if a dose of the precursor by itself still deposits over a quarter as much after 200 to 1,900 s of it, on the shared steps, which lack any traps or routes that this cycle's add. That deposit may then still be changing, by tenfold or more. What one reactant deposits otherwise is named at about that share, and etching is a net loss of the metal. Such rates assume an endless supply of gas. Self-limited growth needn't be saturated, since the cycle may clear the residues that stop a reactant by itself. A window is where growth is self-limited, the metal's share of the deposit is within 9 at.% of the film's, the precursor doesn't go on depositing with its residues, and no foreign solid is named. One is named only if it's favoured at the end of every dose (in unlimited growth, of the precursor's), among the elements and the incomplete set of compounds, nearly all binary, that were calculated. The face also has to hold over one atom a nm² of each of its foreign elements, even if only in whole ligands, so a solid may be favoured within a window too. Of several, the one that gains most for each of its atoms is named, though another may be more stable. Where the cycles swing, and no solid passes that test in all of them, one that passes it in over half of them is named. Wherever growth passed those tests as self-limited, up to five cycles were also run with the precursor's dose 100 times as long, and likewise with that of any co-reactant with Al or Zn. The precursor's part of a deposit is its metal, and that co-reactant's is all the rest. Unless that part was then under 4.5 atoms a nm², or under 7.5 times the usual growth, whole runs followed with the dose 10 and 100 times as long, and one that swings gives its mean. A rise from one length to the next is steep if each usual dose's length adds over 0.15 atoms a nm², and over a quarter of the usual growth. Growth doesn't count as self-limited where that part passes 45 atoms a nm² (80 for the precursor on a metal, with a co-reactant of Si or B, or with one of Al or Zn where the precursor alone deposits under 0.15) with or after a steep rise, even if it then levels off. Where the hundredfold dose gave under 45, but over 13.5 and over 22.5 times the usual growth, a dose 1,000 times as long was run too, which counts only if its own rise is steep. All those runs start from the clean face, which a longer dose can poison sooner, so a rise can be missed. The amounts are given up to 400 °C, and not for the further runs. All four functionals put every checked deposition from a halide, a carbonyl or RuO4 too far uphill, by about half of its enthalpy's mean size, so a lack of growth, or etching, may be false even where they agree.", "doubt": "The precursor's carbon has no sink in the model's main runs, so any that stays shuts the face, and limits the growth by assumption. A lack of deposition by the precursor alone, or a window's upper end, is therefore no sign that it's stable. In the other limit, if its carbon can also become graphite with no barrier, which may be too easy, the precursor alone first goes on depositing at 250 °C in rev-vdW-DF2. Only bare C atoms and chains become graphite, so any other fragments can jam the face, and delay that by over 100 K. Growth counts as self-limited at 250 to 650 °C in RPBE, though it's unlimited at a lower temperature. Only thresholds tell the two apart, so it may still rise in step with the dose. Near or below the simulated amounts of O*, DFT's layers rebuild the face or react, so their saturation is unsure, and a real face may go on reacting. Whether rev-vdW-DF2 has a window rests on which adsorbates are assumed to crowd each other.", "rev-vdW-DF2": {"outcomes": {"50 to 200 °C": "no growth of Mo, with solid MoO2 favoured", "225 to 350 °C": "self-limited growth, with solid MoO2 favoured", "375 to 650 °C": "self-limited growth"}, "°C": [100, 150, 200, 250, 300, 350, 400], "Mo in a cycle": [0, 0, 0, 2.8, 5.9, 4.5, 3.8], "Mo from the precursor alone, with no sink for its carbon": [0, 0, 0.027, 0, 0, 0, 0], "Mo from the precursor alone, if its residues can form solids, and its carbon graphite, with no barrier": [0, 0, 0.021, 0.62, 7.1, 100, 1000], "C left in broken ligands by its first dose": [0, 0.014, 0.25, 3.3, 14, 14, 13], "at_200_°C_where_the_cycles_give_no_growth": {"left_on_each_nm2": {"O*": 16, "MoO(Cp)*": 2.5, "H*": 0.12}, "most_limiting_step": "Mo(Cp)* → Mo* + (Cp)*, in the dose and purge of MoHCp(CO)3. Its barrier on the bare face is 0.15 eV. Made ten times faster both ways, it raises the growth a few cycles later from 0.00057 to 0.0024, the most of 35 tried that pile up no residue. Over the last 20 of 200 more cycles the mean growth is 0.0024 with that haste, and 0.00057 without. It makes a bare adatom, which real growth may not need."}}, "r²SCAN+rVV10": {"outcomes": {"50 to 225 °C": "no growth of Mo, with solid MoO2 favoured", "250 to 400 °C": "self-limited growth, with solid MoO2 favoured", "425 to 650 °C": "self-limited growth"}, "°C": [100, 150, 200, 250, 300, 350, 400], "Mo in a cycle": [0, 0, 0, 2.0, 4.7, 6.5, 4.9], "Mo from the precursor alone, with no sink for its carbon": [0, 0, 0.0055, 0.027, 0, 0, 0], "Mo from the precursor alone, if its residues can form solids, and its carbon graphite, with no barrier": [0, 0, 0.0053, 0.14, 2.5, 32, 400], "where_the_layer_swings_from_cycle_to_cycle_so_that_the_last_ones'_mean_is_given": "250 °C", "C left in broken ligands by its first dose": [0, 0, 0.047, 0.86, 11, 14, 13], "at_225_°C_where_the_cycles_give_no_growth": {"left_on_each_nm2": {"O*": 16, "MoO(Cp)*": 2.5, "H*": 0.59}, "most_limiting_step": "Mo(Cp)* → Mo* + (Cp)*, in the dose and purge of MoHCp(CO)3. Its barrier on the bare face is 0.18 eV. Made ten times faster both ways, it raises the growth a few cycles later from 0.0069 to 0.039, the most of 36 tried that pile up no residue. Over the last 20 of 200 more cycles the mean growth is 0.039 with that haste, and 0.0069 without. It makes a bare adatom, which real growth may not need."}}, "optB88-vdW": {"outcomes": {"50 to 200 °C": "no growth of Mo, with solid MoO2 favoured", "225 to 375 °C": "self-limited growth, with solid MoO2 favoured", "400 to 650 °C": "self-limited growth"}, "°C": [100, 150, 200, 250, 300, 350, 400], "Mo in a cycle": [0, 0, 0, 5.5, 5.6, 4.3, 3.6], "Mo from the precursor alone, with no sink for its carbon": [0, 0, 0.0061, 0, 0, 0, 0], "Mo from the precursor alone, if its residues can form solids, and its carbon graphite, with no barrier": [0, 0, 0.14, 3.4, 30, 79, 420], "C left in broken ligands by its first dose": [0, 0.023, 0.58, 13, 14, 14, 13], "at_200_°C_where_the_cycles_give_no_growth": {"left_on_each_nm2": {"O*": 16, "MoO(Cp)*": 2.5}, "most_limiting_step": "Mo(Cp)* → Mo* + (Cp)*, in the dose and purge of MoHCp(CO)3. Its barrier on the bare face is 0.11 eV. Made ten times faster both ways, it raises the growth a few cycles later from 0.00034 to 0.0013, the most of 29 tried that pile up no residue. Over the last 20 of 200 more cycles the mean growth is 0.0013 with that haste, and 0.00034 without. It makes a bare adatom, which real growth may not need."}}, "RPBE": {"outcomes": {"50 to 175 °C": "no growth of Mo, with solid Mo4O11 favoured", "200 °C": "self-limited growth, with solid Mo4O11 favoured", "225 °C": "unlimited growth, with solid C favoured", "250 to 300 °C": "self-limited growth, with solid Mo4O11 favoured", "325 to 650 °C": "self-limited growth"}, "°C": [100, 150, 200, 250, 300, 350, 400], "Mo in a cycle": [0, 0, 12, 20, 6.3, 3.7, 3.1], "Mo from the precursor alone, with no sink for its carbon": [0, 0.011, 0.01, 0, 0, 0, 0], "the same if its residues can form solids": [0, 0.018, 0.018, 0.36, 1.2, 0, 0.0056], "Mo from the precursor alone, if its residues can form solids, and its carbon graphite, with no barrier": [0, 0.35, 10, 170, 1000, 7200, 26000], "earlier_cycles_that_did_grow_where_the_last_doesn't,_if_ten_or_more": {"175 °C": 19}, "C left in broken ligands by its first dose": [0, 0.94, 12, 14, 14, 14, 14], "at_175_°C_where_the_cycles_give_no_growth": {"left_on_each_nm2": {"O*": 14, "MoO(Cp)*": 2.4}, "most_limiting_step": "Mo(Cp)* → Mo* + (Cp)*, in the dose and purge of MoHCp(CO)3. Its barrier on the bare face is 0.11 eV. Made ten times faster both ways, it raises the growth a few cycles later from 6.3e-07 to 2.9e-06, the most of 1 tried that pile up no residue. Over the last 20 of 200 more cycles the mean growth is 2.5e-06 with that haste, and 3.8e-07 without. It makes a bare adatom, which real growth may not need."}}, "rev-vdW-DF2, if every adsorbate crowds every other": {"50 °C": "no growth of Mo, with solid C favoured", "75 °C": "no growth of Mo, with solid MoO2 favoured", "100 to 225 °C": "no growth of Mo, with solid C favoured", "250 to 650 °C": "no growth of Mo, with solid MoO2 favoured"}}, "one_simulated_cycle": {"about": "Cycle 3 of rev-vdW-DF2's simulation at 400 °C, on each nm². Only the largest amounts are given.", "doses": [{"dose": "MoHCp(CO)3", "gases_given_off_less_taken_up": {"CO(g)": 11, "H2(g)": 8.7, "MoHCp(CO)3(g)": -3.8, "CO2(g)": 0.96, "CpH(g)": 0.8, "C2H2(g)": 0.013}, "left_after_its_purge": {"O*": 14, "C2*": 6.4, "C*": 0.84, "CCHCHCC*": 0.2}}, {"dose": "H2O2", "gases_given_off_less_taken_up": {"H2O2(g)": -410, "O2(g)": 360, "H2(g)": 340, "H2O(g)": 74, "CO2(g)": 14, "CO(g)": 0.23}, "left_after_its_purge": {"O*": 15}}]}, "simulated_window_up_to_400_°C": {"rev-vdW-DF2": "375 to 400 °C", "r²SCAN+rVV10": "none", "optB88-vdW": "400 °C", "RPBE": "325 to 400 °C", "agreement": "The functionals disagree on whether there is one.", "rev-vdW-DF2, if every adsorbate crowds every other": "none", "what the precursor's own deposition leaves of each window if its carbon can also become graphite with no barrier": {"rev-vdW-DF2": "none", "optB88-vdW": "none", "RPBE": "none"}, "caveat": "Within rev-vdW-DF2's window, a long dose of the precursor by itself favours solid C. It might go on decomposing on that solid, which the model can't show, so a real window may end far lower.", "solids_within_a_cycle": "At 400 °C rev-vdW-DF2 favours solid C after MoHCp(CO)3, by 1.32 eV an atom; and MoO2 after H2O2, by 1.44 eV an atom. The model keeps such atoms on top, for another dose to remove, so a real film may be less pure, or that solid.", "self-limited growth, without the window's other conditions": {"rev-vdW-DF2": "225 to 400 °C", "r²SCAN+rVV10": "250 to 400 °C", "optB88-vdW": "225 to 400 °C", "RPBE": "200 and 250 to 400 °C"}}}